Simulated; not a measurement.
{"formula": "RhPoBr", "space_group": "C2/m", "property": "one free layer's structure and bands, and the energy to peel it off the crystal", "method": {"name": "r²SCAN+rVV10, with HSE06 for the gap that is marked so", "program": "dft", "known_error": "In our tests its exfoliation energies lay within the wide scatter of measurements for three crystals and 35% under the one measurement for a fourth, the gaps of 11 monolayers were on average a fifth narrower than tunnelling spectra give on a substrate (which itself narrows them), and the ionisation energies of three dichalcogenides were within 0.15 eV of the usual values on a substrate, so that with the narrow gaps their affinities came out 0.4 to 0.6 eV too large, while wide-gap BN's ionisation energy was 1.5 eV too small. Those tests were all without HSE06."}, "notes": ["X lies along the layer's a, and Y along its b.", "The layer's other figures leave out spin–orbit coupling.", "The shortest contact between the crystal's layers is Br–Br.", "The layer was relaxed with about 14 Å of vacuum between its images, keeping its symmetry, and wasn't tested for distortions or unstable vibrations. Its cell is converged to about 0.3% by its stress, with any steps made between relaxations in fixed cells.", "The space group and the ground state are the bulk crystal's, as are the sizes of the errors in the later notes, though their warnings about the method hold for the layer too.", "The remaining notes are on the crystal's structure and ground state.", "Nearly all the compounds of Po from which the hull is built are copies of like elements' compounds, so a missing competing phase is likelier than usual."], "caution": "Some of these results are doubtful; see the notes after them.", "structure": {"free_layer": {"layer_group_in_its_standard_setting": "p2_1/m11", "cell": {"a": 3.784, "b": 6.802, "gamma": 90.0}, "columns": ["element", "x", "y", "height_Å"], "atoms": [["Rh", 0.75, 0.255, -0.004], ["Rh", 0.25, 0.745, 0.004], ["Po", 0.25, 0.0764, -1.404], ["Po", 0.75, 0.9236, 1.404], ["Br", 0.75, 0.5763, -1.482], ["Br", 0.25, 0.4237, 1.482]], "relaxed_in": "r²SCAN+rVV10"}, "bulk_crystal": {"cell": {"a": 13.54, "b": 3.808, "c": 6.889, "beta": 119.09}, "sites": [["Rh", "4i", 0.2501, 0, 0.2459], ["Po", "4i", 0.1328, 0, 0.4642], ["Br", "4i", 0.3729, 0, 0.0434]], "relaxed_in": "r²SCAN+rVV10", "starting_structure": "a calculated one, made by putting other elements into a structure from the Materials Project or the Crystallography Open Database, with its cell estimated from like compounds, by learned potentials and a fit to DFT's volumes"}}, "values": {"exfoliation_energy_meV_per_Å2": 20.9, "exfoliation_energy_meV_per_atom": 91, "layer_band_gap_eV": 1.34, "layer_gap_is_direct": true, "layer_valence_top_at": "Y", "layer_conduction_bottom_at": "Y", "layer_band_gap_hse06_eV": 2.07, "layer_band_gap_with_spin_orbit_eV": 1.18, "layer_ionisation_energy_eV": 5.34, "layer_electron_affinity_eV": 4.01, "layer_magnetic_order": "none", "layer_thickness_between_outermost_nuclei_Å": 2.96, "layer_strain_when_freed_percent": {"least": -1.3, "greatest": -0.6}, "layer_spacing_in_the_crystal_Å": 5.92, "shortest_contact_between_layers_Å": 3.77}, "ground_state": {"method": "r²SCAN+rVV10", "program": "dft", "energy_above_hull_meV_per_atom": 0, "magnetic_order": "none"}, "notes_on_the_results": {"notes": ["Where the edges lie is less sure than the gap, since other valleys may come close.", "In HSE06, by the DFT code, at the same positions and without spin–orbit coupling, the layer's gap is 2.07 eV, indirect by 0.11 eV. The crystal's gap in HSE06 is 1.24 eV.", "In the DFT code's r²SCAN+rVV10, the layer's gap is 1.18 eV with spin–orbit coupling and 1.34 eV without.", "The remaining notes are on the crystal's structure and ground state.", "In our tests on compounds of Rh, Ir, Pd, Pt or Au with oxygen or a halogen, so narrow a gap in r²SCAN+rVV10 was typically 45 to 65% narrower than HSE06's, which may itself be too wide."]}, "run_times": {"this_property": ["r²SCAN+rVV10 single point, 11 runs (6 atoms): from 28 s (24 k-points, cell with vacuum) to 63 s (280 k-points) on 4 vCPUs (Intel Xeon), summing to 8.3 min.", "r²SCAN+rVV10 single point (6 atoms, 280 k-points): 6 s on 16 vCPUs (AMD EPYC).", "r²SCAN+rVV10 relaxation in a fixed cell, 4 runs (6 atoms, 40 k-points, cell with vacuum): from 35 s (4 steps) to 59 s (6 steps) on 16 vCPUs (Intel Xeon), summing to 3.1 min.", "r²SCAN+rVV10 single point with band energies, 4 runs (6 atoms, 24 k-points, cell with vacuum): from 44 s to 56 s (both of those: bands at 51 k-points) on 4 vCPUs (Intel Xeon), summing to 3.2 min.", "HSE06 single point with band energies (6 atoms, 32 k-points, bands at 3 k-points, cell with vacuum): 29 s on 32 vCPUs (Intel Xeon).", "HSE06 single point with band energies (6 atoms, 108 k-points, bands at 8 k-points): 35 s on 16 vCPUs (Intel Xeon).", "r²SCAN+rVV10+SOC single point with band energies, 2 runs (6 atoms, 16 k-points, cell with vacuum): 42 s (bands at 14 k-points) and 96 s (with a search for the band edges over many further k-points) on 16 vCPUs (Intel Xeon).", "Together these used 2.7 vCPU-hours."]}}